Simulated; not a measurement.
{"formula": "NiSiAsP2", "space_group": "Cm", "property": "electric field gradients and quadrupole couplings", "method": {"name": "r²SCAN", "program": "our DFT code", "known_error": "In our tests on 74 crystals, 83 quadrupole couplings of various elements lay typically 10% from the measured ones, and within 25% four times in five, though small ones can be far off."}, "notes": ["The gradients are for atoms at rest. Vzz is the tensor's principal value of largest size. A coupling is the size of eQVzz/h, for the isotope's tabulated quadrupole moment Q (Stone, IAEA, INDC(NDS)-0833, 2021). A site's number counts its element's sites in the structure's order.", "The gradient at Ni is less sure than the known error says. In our repeats of gradients over 0.3 × 10²¹ V/m² that passed our other checks, our DFT code's and VASP's sizes differed by over a quarter at 17 of 48 sites of Ni and 12 of 44 of Ir, against 4% of all others."], "caution": "Some of these results are doubtful; see the notes after them.", "structure": {"cell": {"a": 10.028, "b": 3.595, "c": 4.828, "beta": 110.58}, "sites": [["Ni", "2a", 0, 0, 0], ["Si", "2a", 0.2181, 0, 0.3515], ["As", "2a", 0.4381, 0, 0.2663], ["P", "2a", 0.5679, 0, 0.7799], ["P", "2a", 0.7692, 0, 0.6754]], "relaxed_in": "r²SCAN", "starting_structure": "a calculated one from the Alexandria database"}, "values": {"sites": {"Ni": {"Vzz_1e21_V_per_m2": 3.05, "asymmetry": 0.42, "isotope": "61Ni", "quadrupole_coupling_size_MHz": 11.9, "highest_NQR_line_MHz": 6.14}, "Si": {"Vzz_1e21_V_per_m2": -3.23, "asymmetry": 0.1}, "As": {"Vzz_1e21_V_per_m2": 10.3, "asymmetry": 0.37, "Vzz_axis": "towards a neighbouring P", "isotope": "75As", "quadrupole_coupling_size_MHz": 77.4, "highest_NQR_line_MHz": 39.6}, "P1": {"Vzz_1e21_V_per_m2": -6.42, "asymmetry": 0.52}, "P2": {"Vzz_1e21_V_per_m2": 4.38, "asymmetry": 0.48}}}, "ground_state": {"method": "r²SCAN", "program": "our DFT code", "energy_above_hull_meV_per_atom": 80, "magnetic_order": "none"}, "notes_on_the_results": {"notes": ["By Löwdin's projections, As's p orbital along the axis of Vzz holds 1.01 electrons, and the two across it 1.22 each on average. These counts move charge from anions to cations, so they compare only between sites with like neighbours, and to about 0.03 electron. In our tests such counts followed large changes of a gradient, but not always those of about 10%.", "At Ni, Si, P1 and P2, a coarser mesh of k-points may change the gradient by up to a quarter, or by 0.04 × 10²¹ V/m² where it is small."]}, "run_times": {"this_property": ["Our DFT code, r²SCAN single point with electric field gradients, 2 runs (5 atoms): 10 s (2,340 k-points) and 47 s (5,376 k-points) on 16 vCPUs.", "Our DFT code, r²SCAN single point (5 atoms, 1,176 k-points): 72 s on 4 vCPUs (Intel Xeon).", "Together these used 20 vCPU-minutes."]}}